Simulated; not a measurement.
{"formula": "CuSb2F8", "space_group": "C2/m", "property": "Mössbauer parameters", "of": {"nucleus": "121Sb"}, "method": {"name": "r²SCAN+rVV10", "program": "dft", "known_error": "In our tests its isomer shifts missed 16 measured ones by 0.5 mm/s on average, and its quadrupole couplings missed 83 measured ones of various elements, three of them Sb's, by 10% in the median."}, "notes": ["The parameters are for atoms at rest. Velocities are for the γ ray of 37.13 keV. They are calculated without the U, on the structure and in the magnetic order that r²SCAN+U+rVV10 gave. The coupling is eQVzz, for the ground level's tabulated quadrupole moment Q of −543 mb (Stone, IAEA, INDC(NDS)-0833, 2021).", "The hyperfine field rests on the calculated magnetic order, leaves out its orbital and dipolar parts, and isn't given as a value. At Sb in Pd₂MnSb it was 15% too large (Phys. Rev. C 13, OSTI 7362589).", "The isomer shift is against InSb, from the density at the nucleus by a straight line that is fitted to the measured shifts of 16 sites. In our tests that line put InSb itself at +0.47 mm/s, and not at zero. How well it ranks similar crystals hasn't been tested.", "Spin–orbit coupling is left out, which can move the gradients at and beside Sb. In our tests it moved some heavy elements' by next to nothing, and Bi's in Bi₂Se₃ by over half.", "The gradients are those of the magnetic state, whose order, uneven filling of the orbitals or slight distortion can give a site a gradient or an asymmetry that the structure's symmetry forbids.", "The remaining notes are on the crystal's structure and ground state.", "In our tests on five chlorides and bromides, the gap in r²SCAN with a U was up to 1.5 eV too narrow. We have tested no fluoride, whose gap may be several eV too narrow.", "r²SCAN+U+rVV10 can choose the wrong magnetic order, or give one to a crystal that really has none."], "caution": "The crystal's structure or ground state is in some doubt; see the notes after the results.", "values": {"sites": {"Sb": {"isomer_shift_mm_per_s": -8.3, "quadrupole_coupling_mm_per_s": 11.88, "Vzz_1e21_V_per_m2": -27.1, "asymmetry": 0.69, "Vzz_axis": "at 52° to its shortest bond (to F)", "contact_hyperfine_field_T": null}}}, "structure": {"cell": {"a": 9.624, "b": 7.511, "c": 4.762, "beta": 106.76}, "sites": [["Cu", "2a", 0, 0, 0], ["Sb", "4i", 0.3002, 0, 0.573], ["F", "4i", 0.1164, 0, 0.7554], ["F", "4i", 0.3885, 0, 0.241], ["F", "8j", 0.1552, 0.1685, 0.2985]], "relaxed_in": "r²SCAN+U+rVV10 (U = 3 eV on Cu)", "starting_structure": "a calculated one from the Alexandria database"}, "ground_state": {"method": "r²SCAN+U+rVV10", "program": "dft", "energy_above_hull_meV_per_atom": 72, "magnetic_order": "antiferromagnetic"}, "notes_on_the_results": {"notes": ["At Sb the calculation gives a contact hyperfine field of size 3.1 T.", "By Löwdin's projections, Sb's valence shell holds 1.82 s and 1.42 p electrons, of which the p orbital along the axis of Vzz holds 0.59 electrons, and the two across it 0.42 each on average. These counts move charge from anions to cations, so they compare only between sites with like neighbours, and to about 0.03 electron. In our tests an imbalance of under 0.2 electron followed the gradient poorly. In a few test crystals an s electron was worth about −19 mm/s of shift, and a p electron +1.", "The remaining notes are on the crystal's structure and ground state.", "The electrons with a U may settle in several states, and this is the lowest that a search found in this cell."]}, "run_times": {"this_property": ["r²SCAN+rVV10 single point, 3 runs (22 atoms, spin-polarised): from 28 s (36 k-points) to 52 s (120 k-points) on 16 vCPUs (AMD EPYC), summing to 2.1 min.", "r²SCAN+rVV10 single point with electric field gradients (22 atoms, 120 k-points, spin-polarised): 43 s on 16 vCPUs (AMD EPYC).", "Together these used 45 vCPU-minutes."]}}